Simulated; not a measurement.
{"formula": "TaPd9Zn2", "space_group": "P4/mmm", "property": "electric field gradients and quadrupole couplings", "method": {"name": "r²SCAN", "program": "our DFT code", "known_error": "In our tests on 74 crystals, 83 quadrupole couplings of various elements lay typically 10% from the measured ones, and within 25% four times in five, though small ones can be far off."}, "notes": ["The gradients are for atoms at rest. Vzz is the tensor's principal value of largest size. A coupling is the size of eQVzz/h, for the isotope's tabulated quadrupole moment Q (Stone, IAEA, INDC(NDS)-0833, 2021). A site's number counts its element's sites in the structure's order.", "Spin–orbit coupling is left out, which can move the gradients at and beside Ta. In our tests it moved some heavy elements' by next to nothing, and Bi's in Bi₂Se₃ by over half."], "caution": "Some of these results are doubtful; see the notes after them.", "values": {"sites": {"Ta": {"Vzz_1e21_V_per_m2": -1.99, "asymmetry": 0.0, "isotope": "181Ta", "quadrupole_coupling_size_MHz": 153, "highest_NQR_line_MHz": 32.7}, "Pd1": {"Vzz_1e21_V_per_m2": -9.27, "asymmetry": 0.0, "isotope": "105Pd", "quadrupole_coupling_size_MHz": 148, "highest_NQR_line_MHz": 44.4}, "Pd2": {"Vzz_1e21_V_per_m2": -1.48, "asymmetry": 1.0, "isotope": "105Pd", "quadrupole_coupling_size_MHz": 23.7, "highest_NQR_line_MHz": 6.27}, "Pd3": {"Vzz_1e21_V_per_m2": -1.68, "asymmetry": 0.0, "isotope": "105Pd", "quadrupole_coupling_size_MHz": 26.8, "highest_NQR_line_MHz": 8.05}, "Pd4": {"Vzz_1e21_V_per_m2": -7.26, "asymmetry": 0.04, "isotope": "105Pd", "quadrupole_coupling_size_MHz": 116, "highest_NQR_line_MHz": 34.7}, "Zn": {"Vzz_1e21_V_per_m2": 0.52, "asymmetry": 0.0, "Vzz_axis": "along c", "isotope": "67Zn", "quadrupole_coupling_size_MHz": 1.54, "highest_NQR_line_MHz": 0.461}}}, "structure": {"cell": {"a": 3.908, "c": 11.622}, "sites": [["Ta", "1a", 0, 0, 0], ["Pd", "1c", 0.5, 0.5, 0], ["Pd", "2e", 0, 0.5, 0.5], ["Pd", "2h", 0.5, 0.5, 0.3313], ["Pd", "4i", 0, 0.5, 0.1648], ["Zn", "2g", 0, 0, 0.3406]], "relaxed_in": "r²SCAN", "starting_structure": "a calculated one from the Alexandria database"}, "ground_state": {"method": "r²SCAN", "program": "our DFT code", "energy_above_hull_meV_per_atom": 36, "magnetic_order": "none"}, "notes_on_the_results": {"notes": ["The gradient at Pd1, Pd2, Pd3 and Pd4 is what is left of large parts that cancel. In our repeats of gradients over 0.3 × 10²¹ V/m² that passed our other checks, our DFT code's and VASP's sizes differed by over a quarter at 3 of 36 sites of Pd and 12 of 55 of Pt.", "At Ta, Pd1, Pd2, Pd3 and Pd4, a coarser mesh of k-points may change the gradient by up to a quarter, or by 0.04 × 10²¹ V/m² where it is small.", "Where the asymmetry is near 1, Vzz's sign and axis say little."]}, "run_times": {"this_property": ["Our DFT code, r²SCAN single point with electric field gradients (12 atoms, 1,024 k-points): 12 s on 16 vCPUs (AMD EPYC).", "Our DFT code, r²SCAN single point with electric field gradients (12 atoms, 486 k-points): 18 s on 4 vCPUs (AMD EPYC).", "Together these used 4.4 vCPU-minutes."]}}